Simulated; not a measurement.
{"formula": "K3Cu3Th2S7", "space_group": "Cmcm", "property": "relaxed structure and ground state", "method": {"name": "r²SCAN", "program": "dft", "spin_orbit_shift_from": {"band gap": "r²SCAN+SOC", "formation energy": "r²SCAN+SOC"}, "in_general": "The crystal is relaxed with density functional theory in a plane-wave PAW code, using r²SCAN, a meta-GGA functional, with spin. DFT starts from a learned potential's guess (PET-MAD or PET-OMat) where that lies near the starting structure, and from the starting structure too where the guess goes far. A few collinear magnetic orders are tried wherever a moment survives, and the relaxation keeps the starting symmetry unless such an order lowers it. All this is at 0 K, for perfectly ordered crystals, without zero-point energy, spin–orbit coupling, a Hubbard U or long-range dispersion forces.", "caveats": ["Its structure was published in Pbcn, which lies within 0.1 Å of Cmcm, the group used here."]}, "notes": ["Thorium has no stable isotope, so this crystal is radioactive."], "structure": {"cell": {"a": 4.057, "b": 14.172, "c": 24.698}, "sites": [["K", "4c", 0, 0.0693, 0.25], ["K", "8f", 0, 0.454, 0.5618], ["Cu", "4c", 0, 0.3417, 0.25], ["Cu", "8f", 0, 0.2627, 0.0372], ["Th", "8f", 0, 0.1904, 0.6418], ["S", "4c", 0, 0.7496, 0.25], ["S", "8f", 0, 0.1427, 0.532], ["S", "8f", 0, 0.1819, 0.1196], ["S", "8f", 0, 0.4346, 0.1728]], "relaxed_in": "r²SCAN", "starting_structure": "a calculated one from the Materials Project", "before_relaxation": {"space_group": "Cmcm", "cell": {"a": 4.068, "b": 14.262, "c": 24.76}, "sites": [["K", "4c", 0, 0.0692, 0.25], ["K", "8f", 0, 0.4539, 0.5622], ["Cu", "4c", 0, 0.3406, 0.25], ["Cu", "8f", 0, 0.2633, 0.0376], ["Th", "8f", 0, 0.1908, 0.6419], ["S", "4c", 0, 0.7488, 0.25], ["S", "8f", 0, 0.1426, 0.5326], ["S", "8f", 0, 0.1825, 0.12], ["S", "8f", 0, 0.4334, 0.1726]]}}, "values": {"volume_Å3_per_atom": 23.67, "density_g_per_cm3": 4.66, "formation_energy_eV_per_atom": -1.535, "cohesive_energy_eV_per_atom": 4.65, "band_gap_eV": 1.61, "least_direct_gap_eV": 1.61, "formation_energy_with_spin_orbit_eV_per_atom": -1.533, "band_gap_with_spin_orbit_eV": 1.6, "magnetic_order": "none"}, "measured": ["Measured at an unlisted temperature, in space group Pbcn: a = 4.051 Å, b = 14.023 Å and c = 24.633 Å (Selby et al., Inorganic Chemistry, 2005; COD 4309517). The relaxed volume is 1.5% larger. The relaxed crystal is more symmetric than the measured one: its cell's shape differs by strains of up to 0.6%, and its atoms are displaced by up to 0.07 Å. The measured crystal has twice as many atoms in its primitive cell."], "notes_on_the_results": {"notes": ["Relaxed K₃Cu₃Th₂S₇: space group Cmcm, 30 atoms in the primitive cell, 23.67 Å³ per atom, 4.66 g/cm³", "Neighbours: K1 has 8 S (2 at 3.26, 4 at 3.38 and 2 at 3.59 Å). K2 has 7 S at 3.14 to 3.44 Å and 1 K at 3.32 Å. Cu1 has 4 S (2 at 2.32 and 2 at 2.41 Å) and 4 Th at 3.39 Å [CuS₄ tetrahedron, angles 108 to 114°]. Cu2 has 4 S (1 at 2.34, 1 at 2.41 and 2 at 2.43 Å), 2 Cu at 2.76 Å and 2 Th at 3.35 Å [CuS₄ tetrahedron, angles 106 to 113°]. Th has 6 S (2 at 2.77, 1 at 2.79 and 3 at 2.80 Å) and 4 Cu (2 at 3.35 and 2 at 3.39 Å) [ThS₆ octahedron, angles 86 to 96°]. S1 has 2 Cu at 2.41 Å (114° apart), 2 Th at 2.80 Å and 2 K at 3.26 Å. S2 has 3 Cu (1 at 2.41 and 2 at 2.43 Å), 1 Th at 2.79 Å and 4 K (2 at 3.37 and 2 at 3.44 Å). S3 has 1 Cu at 2.34 Å, 2 Th at 2.77 Å and 3 K (2 at 3.14 and 1 at 3.59 Å). S4 has 1 Cu at 2.32 Å, 2 Th at 2.80 Å and 3 K (1 at 3.16 and 2 at 3.38 Å). The shortest K–Cu distance is 3.65 Å.", "Formation energy: −1.535 eV per atom, from bcc K (space group Im-3m), fcc Cu (space group Fm-3m), fcc Th (space group Fm-3m) and orthorhombic S₈ (space group Fddd).", "Magnetism: no moments survive from a start with parallel spins.", "Band gap (r²SCAN): 1.61 eV, direct, at the zone-boundary point k = (0, 1, 0). Here k is in the reciprocal axes of the conventional cell.", "Band gap in r²SCAN, with spin–orbit coupling: 1.60 eV, against 1.61 eV without it. With it the gap is direct, or nearly so.", "In r²SCAN the coupling raises the formation energy by 0.002 eV per atom, to −1.533."]}, "run_times": {"this_calculation": ["The learned potential PET-MAD, first guess at the structure, which DFT may not use (30 atoms): 20 s on 4 vCPUs (AMD EPYC).", "r²SCAN single point, 2 runs (30 atoms): 13 s (20 k-points, spin-polarised) and 13 s (54 k-points) on 16 vCPUs (AMD EPYC).", "r²SCAN single point (30 atoms, 15 k-points): 13 s on 4 vCPUs (AMD EPYC).", "r²SCAN relaxation (30 atoms, 20 k-points, 5 steps): 17 s on 16 vCPUs (AMD EPYC).", "r²SCAN single point with band energies, 3 runs (30 atoms, 20 k-points): from 10 s (bands at 7 k-points) to 22 s (bands at 44 k-points) on 16 vCPUs (AMD EPYC), summing to 44 s.", "r²SCAN+SOC single point with band energies (30 atoms, 15 k-points, bands at 9 k-points): 27 s on 16 vCPUs (AMD EPYC).", "Together these used 33 vCPU-minutes."]}}